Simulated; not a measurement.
{"series": "Core levels after adsorption of InMe3 on amorphous Al₂O₃", "what_changes": "how the surface is ended", "about": "These values are gathered from the members' own records, and the series may have further members that aren't given here. A pair of members is compared in the methods that have both. The methods disagree on it if two put it in opposite orders, each by more than any stated margin, and it's otherwise too close to tell if one is within that margin. Signs are counted likewise. A percentage is null where the mean size is within the margin. Agreement between methods doesn't show that they're right.", "quantities": [{"quantity": "In 3d5/2 binding energy from the clean face's vacuum level, in eV", "methods_and_checks": ["Plane-wave PAW DFT in VASP 6.6.1, as the difference of total energies with and without a core hole, corrected on a surface for the hole's periodic images. Each functional takes the same structure, which r²SCAN+rVV10 in our DFT code relaxed, mostly from a learned potential's proposal. Each element's binding energies are tied to one measured line, so the functionals' agreement on their size shows little, and it's their changes between members that test them. The runs have a frozen core, and on our test molecules r²SCAN's 2p shifts of Al, Si, P and S were on average 6 to 7% larger than all-electron PySCF's, by up to 0.6 eV, and some metals' were off by as large a share or more. A small shift whose initial- and final-state parts nearly cancel can be off by a larger one. A member with unlike atoms of an element gives the sort that its note names. Unless the quantity names an element, that atom can be of another element from one member to the next, as the one that binds comes first. Outside metals each face has its own zero, its vacuum level, so a change of binding energy between faces includes that of their potentials, and spectra wouldn't show it as it stands. Members can differ in their site and coverage, and their own records have the known errors."], "members": [{"member": "bare amorphous Al₂O₃", "note": "3d5/2 of In in InMe3, bonded to 2 C, and to O of the surface; its own record has a doubt; its sort is unchecked against measurements", "r²SCAN": 450.94, "HSE06": 450.97, "PBEsol": 450.84}, {"member": "amorphous Al₂O₃ with 7.2 F per nm²", "note": "3d5/2 of In in InMe3, bonded to 3 C, and to F of the surface; its sort is unchecked against measurements", "r²SCAN": 452.1, "HSE06": 452.14, "PBEsol": 451.96}, {"member": "amorphous Al₂O₃ with 7.2 OH per nm²", "note": "3d5/2 of In in InMe3, bonded to 3 C, and to O of the surface; its sort is unchecked against measurements", "r²SCAN": 448.51, "HSE06": 448.49, "PBEsol": 448.46}], "agreement": {"margin": 0.1, "all methods": {"on_each_member's_sign": {"agree": 3, "disagree": 0}, "on_each_pair's_order": {"agree": 3, "disagree": 0}}, "HSE06 against r²SCAN": {"on_each_member's_sign": {"agree": 3, "disagree": 0}, "on_each_pair's_order": {"agree": 3, "disagree": 0}, "mean_difference": 0.0167, "mean_absolute_difference_as_percent_of_the_mean_size": 0.0, "mean_absolute_difference_in_changes_between_members_as_percent_of_their_mean_size": 1.7}, "PBEsol against r²SCAN": {"on_each_member's_sign": {"agree": 3, "disagree": 0}, "on_each_pair's_order": {"agree": 3, "disagree": 0}, "mean_difference": -0.0967, "mean_absolute_difference_as_percent_of_the_mean_size": 0.0, "mean_absolute_difference_in_changes_between_members_as_percent_of_their_mean_size": 2.5}}}, {"quantity": "shift from free InMe3's In bonded to 3 C, in eV", "methods_and_checks": ["Plane-wave PAW DFT in VASP 6.6.1, as the difference of total energies with and without a core hole, corrected on a surface for the hole's periodic images. Each functional takes the same structure, which r²SCAN+rVV10 in our DFT code relaxed, mostly from a learned potential's proposal. Each element's binding energies are tied to one measured line, so the functionals' agreement on their size shows little, and it's their changes between members that test them. The runs have a frozen core, and on our test molecules r²SCAN's 2p shifts of Al, Si, P and S were on average 6 to 7% larger than all-electron PySCF's, by up to 0.6 eV, and some metals' were off by as large a share or more. A small shift whose initial- and final-state parts nearly cancel can be off by a larger one. A member with unlike atoms of an element gives the sort that its note names. Unless the quantity names an element, that atom can be of another element from one member to the next, as the one that binds comes first. Outside metals each face has its own zero, its vacuum level, so a change of binding energy between faces includes that of their potentials, and spectra wouldn't show it as it stands. Members can differ in their site and coverage, and their own records have the known errors."], "members": [{"member": "bare amorphous Al₂O₃", "note": "3d5/2 of In in InMe3, bonded to 2 C, and to O of the surface; counted from free InMe3's In bonded to 3 C; its own record has a doubt; its sort is unchecked against measurements", "r²SCAN": 0.45, "HSE06": 0.47, "PBEsol": 0.34}, {"member": "amorphous Al₂O₃ with 7.2 F per nm²", "note": "3d5/2 of In in InMe3, bonded to 3 C, and to F of the surface; counted from free InMe3's In bonded to 3 C; its sort is unchecked against measurements", "r²SCAN": 1.6, "HSE06": 1.64, "PBEsol": 1.45}, {"member": "amorphous Al₂O₃ with 7.2 OH per nm²", "note": "3d5/2 of In in InMe3, bonded to 3 C, and to O of the surface; counted from free InMe3's In bonded to 3 C; its sort is unchecked against measurements", "r²SCAN": -1.99, "HSE06": -2.0, "PBEsol": -2.04}], "agreement": {"margin": 0.1, "all methods": {"on_each_member's_sign": {"agree": 3, "disagree": 0}, "on_each_pair's_order": {"agree": 3, "disagree": 0}}, "HSE06 against r²SCAN": {"on_each_member's_sign": {"agree": 3, "disagree": 0}, "on_each_pair's_order": {"agree": 3, "disagree": 0}, "mean_difference": 0.0167, "mean_absolute_difference_as_percent_of_the_mean_size": 1.7, "mean_absolute_difference_in_changes_between_members_as_percent_of_their_mean_size": 1.4}, "PBEsol against r²SCAN": {"on_each_member's_sign": {"agree": 3, "disagree": 0}, "on_each_pair's_order": {"agree": 3, "disagree": 0}, "mean_difference": -0.103, "mean_absolute_difference_as_percent_of_the_mean_size": 7.7, "mean_absolute_difference_in_changes_between_members_as_percent_of_their_mean_size": 2.8}}}, {"quantity": "C 1s binding energy from the clean face's vacuum level, in eV", "methods_and_checks": ["Plane-wave PAW DFT in VASP 6.6.1, as the difference of total energies with and without a core hole, corrected on a surface for the hole's periodic images. Each functional takes the same structure, which r²SCAN+rVV10 in our DFT code relaxed, mostly from a learned potential's proposal. Each element's binding energies are tied to one measured line, so the functionals' agreement on their size shows little, and it's their changes between members that test them. The runs have a frozen core, and on our test molecules r²SCAN's 2p shifts of Al, Si, P and S were on average 6 to 7% larger than all-electron PySCF's, by up to 0.6 eV, and some metals' were off by as large a share or more. A small shift whose initial- and final-state parts nearly cancel can be off by a larger one. A member with unlike atoms of an element gives the sort that its note names. Unless the quantity names an element, that atom can be of another element from one member to the next, as the one that binds comes first. Outside metals each face has its own zero, its vacuum level, so a change of binding energy between faces includes that of their potentials, and spectra wouldn't show it as it stands. Members can differ in their site and coverage, and their own records have the known errors."], "members": [{"member": "bare amorphous Al₂O₃", "note": "1s of C in InMe3, bonded to 3 H, and to Al of the surface; its own record has a doubt; its sort is unchecked against measurements", "r²SCAN": 289.29, "HSE06": 289.34, "PBEsol": 289.35}, {"member": "amorphous Al₂O₃ with 7.2 F per nm²", "note": "1s of C in InMe3, bonded to 3 H and In, and to Al of the surface; its sort is unchecked against measurements", "r²SCAN": 290.42, "HSE06": 290.5, "PBEsol": 290.46}, {"member": "amorphous Al₂O₃ with 7.2 OH per nm²", "note": "1s of C in InMe3, bonded to 3 H and In; its sort is unchecked against measurements", "r²SCAN": 287.92, "HSE06": 287.94, "PBEsol": 287.97}], "agreement": {"margin": 0.1, "all methods": {"on_each_member's_sign": {"agree": 3, "disagree": 0}, "on_each_pair's_order": {"agree": 3, "disagree": 0}}, "HSE06 against r²SCAN": {"on_each_member's_sign": {"agree": 3, "disagree": 0}, "on_each_pair's_order": {"agree": 3, "disagree": 0}, "mean_difference": 0.05, "mean_absolute_difference_as_percent_of_the_mean_size": 0.0, "mean_absolute_difference_in_changes_between_members_as_percent_of_their_mean_size": 2.4}, "PBEsol against r²SCAN": {"on_each_member's_sign": {"agree": 3, "disagree": 0}, "on_each_pair's_order": {"agree": 3, "disagree": 0}, "mean_difference": 0.05, "mean_absolute_difference_as_percent_of_the_mean_size": 0.0, "mean_absolute_difference_in_changes_between_members_as_percent_of_their_mean_size": 0.8}}}, {"quantity": "shift from free InMe3's C bonded to 3 H and In, in eV", "methods_and_checks": ["Plane-wave PAW DFT in VASP 6.6.1, as the difference of total energies with and without a core hole, corrected on a surface for the hole's periodic images. Each functional takes the same structure, which r²SCAN+rVV10 in our DFT code relaxed, mostly from a learned potential's proposal. Each element's binding energies are tied to one measured line, so the functionals' agreement on their size shows little, and it's their changes between members that test them. The runs have a frozen core, and on our test molecules r²SCAN's 2p shifts of Al, Si, P and S were on average 6 to 7% larger than all-electron PySCF's, by up to 0.6 eV, and some metals' were off by as large a share or more. A small shift whose initial- and final-state parts nearly cancel can be off by a larger one. A member with unlike atoms of an element gives the sort that its note names. Unless the quantity names an element, that atom can be of another element from one member to the next, as the one that binds comes first. Outside metals each face has its own zero, its vacuum level, so a change of binding energy between faces includes that of their potentials, and spectra wouldn't show it as it stands. Members can differ in their site and coverage, and their own records have the known errors."], "members": [{"member": "bare amorphous Al₂O₃", "note": "1s of C in InMe3, bonded to 3 H, and to Al of the surface; counted from free InMe3's C bonded to 3 H and In; its own record has a doubt; its sort is unchecked against measurements", "r²SCAN": -0.06, "HSE06": -0.05, "PBEsol": -0.12}, {"member": "amorphous Al₂O₃ with 7.2 F per nm²", "note": "1s of C in InMe3, bonded to 3 H and In, and to Al of the surface; counted from free InMe3's C bonded to 3 H and In; its sort is unchecked against measurements", "r²SCAN": 1.07, "HSE06": 1.1, "PBEsol": 0.98}, {"member": "amorphous Al₂O₃ with 7.2 OH per nm²", "note": "1s of C in InMe3, bonded to 3 H and In; counted from free InMe3's C bonded to 3 H and In; its sort is unchecked against measurements", "r²SCAN": -1.43, "HSE06": -1.44, "PBEsol": -1.5}], "agreement": {"margin": 0.1, "all methods": {"on_each_member's_sign": {"agree": 2, "disagree": 0, "too_close_to_tell": 1}, "on_each_pair's_order": {"agree": 3, "disagree": 0}}, "HSE06 against r²SCAN": {"on_each_member's_sign": {"agree": 2, "disagree": 0, "too_close_to_tell": 1}, "on_each_pair's_order": {"agree": 3, "disagree": 0}, "mean_difference": 0.01, "mean_absolute_difference_as_percent_of_the_mean_size": 2.0, "mean_absolute_difference_in_changes_between_members_as_percent_of_their_mean_size": 1.6}, "PBEsol against r²SCAN": {"on_each_member's_sign": {"agree": 2, "disagree": 0, "too_close_to_tell": 1}, "on_each_pair's_order": {"agree": 3, "disagree": 0}, "mean_difference": -0.0733, "mean_absolute_difference_as_percent_of_the_mean_size": 8.6, "mean_absolute_difference_in_changes_between_members_as_percent_of_their_mean_size": 1.2}}}, {"quantity": "shift from the substrate's own line, of a surface atom that the species has changed, in eV", "methods_and_checks": ["Plane-wave PAW DFT in VASP 6.6.1, as the difference of total energies with and without a core hole, corrected on a surface for the hole's periodic images. Each functional takes the same structure, which r²SCAN+rVV10 in our DFT code relaxed, mostly from a learned potential's proposal. Each element's binding energies are tied to one measured line, so the functionals' agreement on their size shows little, and it's their changes between members that test them. The runs have a frozen core, and on our test molecules r²SCAN's 2p shifts of Al, Si, P and S were on average 6 to 7% larger than all-electron PySCF's, by up to 0.6 eV, and some metals' were off by as large a share or more. A small shift whose initial- and final-state parts nearly cancel can be off by a larger one. A member with unlike atoms of an element gives the sort that its note names. Unless the quantity names an element, that atom can be of another element from one member to the next, as the one that binds comes first. Outside metals each face has its own zero, its vacuum level, so a change of binding energy between faces includes that of their potentials, and spectra wouldn't show it as it stands. Members can differ in their site and coverage, and their own records have the known errors."], "members": [{"member": "bare amorphous Al₂O₃", "note": "1s of surface O bonded to 2 Al, and to In of the species; its own record has a doubt; its sort is unchecked against measurements", "r²SCAN": -0.61, "HSE06": -0.6, "PBEsol": -0.56}, {"member": "amorphous Al₂O₃ with 7.2 F per nm²", "note": "2p3/2 of surface Al bonded to 2 F and 2 O, and to C of the species; its sort is unchecked against measurements", "r²SCAN": -0.15, "HSE06": -0.18, "PBEsol": -0.18}, {"member": "amorphous Al₂O₃ with 7.2 OH per nm²", "note": "1s of surface O bonded to H and Al, and to In of the species; its sort is unchecked against measurements", "r²SCAN": 0.89, "HSE06": 0.88, "PBEsol": 0.82}], "agreement": {"margin": 0.1, "all methods": {"on_each_member's_sign": {"agree": 3, "disagree": 0}, "on_each_pair's_order": {"agree": 3, "disagree": 0}}, "HSE06 against r²SCAN": {"on_each_member's_sign": {"agree": 3, "disagree": 0}, "on_each_pair's_order": {"agree": 3, "disagree": 0}, "mean_difference": -0.01, "mean_absolute_difference_as_percent_of_the_mean_size": 3.0, "mean_absolute_difference_in_changes_between_members_as_percent_of_their_mean_size": 2.7}, "PBEsol against r²SCAN": {"on_each_member's_sign": {"agree": 3, "disagree": 0}, "on_each_pair's_order": {"agree": 3, "disagree": 0}, "mean_difference": -0.0167, "mean_absolute_difference_as_percent_of_the_mean_size": 9.1, "mean_absolute_difference_in_changes_between_members_as_percent_of_their_mean_size": 8.0}}}]}